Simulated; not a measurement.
{"formula": "RuO2", "space_group": "Pa-3", "property": "magnetocrystalline anisotropy and orbital moments", "method": {"name": "r²SCAN with spin–orbit coupling, by second variation with a local stand-in for r²SCAN's exchange–correlation kernel in the spins' response", "program": "dft", "known_error": "On 20 ferromagnetic metals in our tests, given their measured structures and orders, it had the measured easy direction for 15 and the anisotropy constant within a factor of two for 10, but another order can reverse its sign."}, "notes": ["These values belong to the calculated collinear order, which may well not be the real one, and another order would have others.", "The finest k-mesh has 3,072 points, with 73 empty bands and a smearing of 0.1 eV.", "The remaining notes are on the crystal's structure and ground state.", "A real form can lie above another if it is made at high pressure or temperature. DFT can also misrank two forms, as r²SCAN puts rutile above anatase, and hcp Co above bcc.", "Without a U, r²SCAN can turn an insulating oxide or halide with moments into a metal.", "r²SCAN can give a metal moments that are too large, or that the real one lacks, and can choose the wrong order."], "caution": "The crystal's structure or ground state is in some doubt; see the notes after the results.", "values": {"anisotropy_constant_MJ_per_m3": null}, "structure": {"cell": {"a": 4.848}, "sites": [["Ru", "4a", 0, 0, 0], ["O", "8c", 0.3503, 0.3503, 0.3503]], "relaxed_in": "r²SCAN", "starting_structure": "a calculated one from the Materials Project"}, "ground_state": {"method": "r²SCAN", "program": "dft", "energy_above_hull_meV_per_atom": 74, "magnetic_order": "antiferromagnetic"}, "notes_on_the_results": {"notes": ["None of the figures below is given as a value, since it is an oxide or a halide that comes out as a metal, which is often false and then spoils the anisotropy.", "Spin–orbit coupling is added to the collinear state by second variation. In r²SCAN the spin moments within atomic spheres are Ru ±0.58 μB.", "The easiest direction comes out as b. Spins along c cost 0.288 meV per magnetic atom more, and along a, the hardest, 0.411. The barrier between the first two is K = 1.62 MJ/m³, to within about 0.07 from the k-points and their smearing. The order has less symmetry than the crystal, and these directions are for one of its domains.", "Orbital moments within atomic spheres, in second variation, with the spins along b and then along c, and positive where parallel to the atom's spin: Ru 0.033 and 0.014; O 0.002 and 0.001 μB.", "In the calculated order, spins are opposed in 2/3 of the Ru–Ru pairs at 3.43 Å and in none at 4.85 Å. The real crystal's pattern can be another.", "The remaining notes are on the crystal's structure and ground state.", "The crystal lies 74 meV per atom above another structure of this formula, a measured one (COD 9007541) in space group P4_2/mnm.", "The ground state leaves out spin–orbit coupling, which is strong on Ru, and can change or remove the moments, and with them the order and any gap."]}, "run_times": {"this_property": ["r²SCAN single point with force-theorem magnetic anisotropy, 2 runs (12 atoms, 384 k-points, spin-polarised): 70 s and 3.4 min (3,072-point k-mesh for the non-self-consistent bands) on 16 vCPUs (Intel Xeon).", "pymatgen, Ewald sums of magnetic dipoles: 1 s on 4 vCPUs (AMD EPYC).", "Together these used 74 vCPU-minutes."]}}